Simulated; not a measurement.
{"formula": "MgVF5", "space_group": "P2_1/c", "property": "Bader charges", "method": {"name": "r²SCAN+U (U = 1 eV on V), with Bader's analysis of the density", "program": "our DFT code", "known_error": "In our tests on over 100 crystals, our DFT code's and VASP's mean charges of an element differed by 0.01 e in the median, and by about 0.3 e at most, in perchlorates, where our DFT code's match a calculation with all the electrons."}, "notes": ["A Bader charge is not an oxidation state: in a salt it's usually smaller, and in an alloy it also counts how the atoms share the space.", "Our own script averages the atoms' charges, and gives any maximum of the density on a bond between two like atoms of a non-metal or metalloid to those atoms.", "The remaining notes are on the crystal's structure and ground state.", "In our tests on five chlorides and bromides, the gap in r²SCAN with a U was up to 1.5 eV too narrow. We have tested no fluoride, whose gap may be several eV too narrow.", "r²SCAN+U can choose the wrong magnetic order, or give one to a crystal that really has none."], "caution": "The crystal's structure or ground state is in some doubt; see the notes after the results.", "values": {"mean_charges_e": {"Mg": 1.81, "V": 2.14, "F": -0.79}, "mean_basin_volumes_Å3": {"Mg": 4.7, "V": 7.9, "F": 14.4}}, "structure": {"cell": {"a": 5.018, "b": 9.615, "c": 7.443, "beta": 109.61}, "sites": [["Mg", "4e", 0.0297, 0.0137, 0.2267], ["V", "4e", 0.3907, 0.2419, 0.6253], ["F", "4e", 0.0855, 0.1165, 0.609], ["F", "4e", 0.1425, 0.107, 1.0076], ["F", "4e", 0.2885, 0.6405, 0.3385], ["F", "4e", 0.3369, 0.171, 0.36], ["F", "4e", 0.3659, 0.5961, 0.7602]], "relaxed_in": "r²SCAN+U (U = 1 eV on V)", "starting_structure": "a calculated one from the Materials Project"}, "ground_state": {"method": "r²SCAN+U", "program": "our DFT code", "energy_above_hull_meV_per_atom": 44, "magnetic_order": "ferromagnetic", "kind_of_order_is_decided_in_this_method": false}, "notes_on_the_results": {"notes": ["The remaining notes are on the crystal's structure and ground state.", "Another structure of this formula, one from the Materials Project in space group C2/c, lies 8 meV per atom below the crystal.", "The magnetic order is undecided, since the lowest states are too close to rank with confidence."]}, "run_times": {"this_property": ["Our DFT code, r²SCAN+U single point with Bader charges (28 atoms, 120 k-points, spin-polarised): 63 s on 16 vCPUs (AMD EPYC)."]}}